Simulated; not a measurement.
{"formula": "Zn2TeO5", "space_group": "C2/c", "property": "elastic stiffness", "method": {"name": "r²SCAN, from the stresses under strains of about 1% with the atoms relaxed, at 0 K", "program": "dft", "known_error": "In our tests of r²SCAN on semiconductors and insulators without moments, the bulk modulus was typically 6% from the measured one (167 crystals), and the shear modulus 4%, mostly too high (57)."}, "notes": ["The constants are the independent ones, in Voigt's notation, with x along a and y in the plane of a and b.", "The first three moduli are a polycrystal's, as Hill's means of Reuss's and Voigt's bounds, and they give the sound speeds and the Debye temperature. The hydrostatic bulk modulus is a single crystal's, in the limit of zero pressure. The minimum conductivity is Cahill's estimate of what vibrations alone would carry in the same solid fully disordered, at high temperature, and isn't the crystal's.", "An elastically stable crystal can still have unstable vibrations.", "The values leave out spin–orbit coupling.", "The remaining notes are on the crystal's structure and ground state.", "The gap of an oxide of Zn, Cd, In or tetravalent Sn in r²SCAN is often half the real one."], "structure": {"cell": {"a": 10.284, "b": 5.198, "c": 7.172, "beta": 111.28}, "sites": [["Zn", "8f", 0.1408, 0.4835, 0.2378], ["Te", "4a", 0, 0, 0], ["O", "4e", 0, 0.8287, 0.25], ["O", "8f", 0.0823, 0.3157, 0.4611], ["O", "8f", 0.178, 0.1466, 0.1374]], "relaxed_in": "r²SCAN", "starting_structure": "a calculated one from the Alexandria database"}, "values": {"bulk_modulus_GPa": 152, "shear_modulus_GPa": 45.9, "young_modulus_GPa": 125, "poisson_ratio": 0.36, "elastically_stable": true, "elastic_constants_GPa": {"C11": 197, "C12": 129, "C13": 120, "C22": 200, "C23": 111, "C33": 278, "C44": 30.4, "C55": 71.5, "C66": 52.1, "C15": 23.2, "C25": 22.7, "C35": -18.0, "C46": 16.7}, "density_g_per_cm3": 6.29, "hydrostatic_bulk_modulus_GPa": 150, "bulk_modulus_bounds_GPa": [150, 155], "shear_modulus_bounds_GPa": [40.0, 51.7], "universal_anisotropy_index": 1.5, "bulk_over_shear_modulus": 3.32, "young_moduli_along_x_y_z_GPa": [99.2, 107, 178], "linear_compressibilities_along_x_y_z_per_TPa": [2.7, 2.72, 1.26], "longitudinal_sound_speed_km_per_s": 5.83, "transverse_sound_speed_km_per_s": 2.7, "mean_sound_speed_km_per_s": 3.04, "debye_temperature_K": 405, "minimum_lattice_thermal_conductivity_W_per_m_K": 1.3}, "ground_state": {"method": "r²SCAN", "program": "dft", "energy_above_hull_meV_per_atom": 20, "magnetic_order": "none"}, "run_times": {"this_property": ["r²SCAN relaxation in a fixed cell for the elastic constants, 9 runs (16 atoms, 108 k-points): from 8 s (1 step) to 22 s (5 steps) on 16 vCPUs (AMD EPYC), summing to 2.4 min."]}}